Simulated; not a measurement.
{"material": "amorphous SiO₂/largely crystalline HfO₂ with an oxide layer of 75% Sn and 25% Na", "family": "dipole layers between amorphous silica and largely crystalline hafnia", "design": {"dopant": "Na", "codopant": "Sn", "share": 75}, "added_cations_1e14_per_cm2": {"Na": 1.81, "Sn": 5.44}, "method": "Learned potentials made this structure. NEP89 quenched the two films, and PET-MAD relaxed them, and then, with every mass set to 25 u, melted the middle of the stack at 5000 K, held it at 3200 K for 4.5 ps, cooled it to 1400 K in 9 ps and then to 100 K, and relaxed it. r²SCAN at 500 eV (PAW, Γ point, dipole correction) then relaxed it for up to 12 steps, towards 0.12 eV/Å. Atoms tagged 0 stayed where the potentials put them, and those tagged 2 moved as one body. The undoped stacks' and crystalline oxides' values were calculated beforehand in the DFT code, with the same PAW files. A threshold shift is the vacuum step of a blank, which is the same stack with a layer of HfO₂, less this stack's.", "check_against_measurements": "This method missed its check: for six elements, differences between mean shifts were 0.32 V off, where 0.25 was allowed and predicting no change gives 0.44. That supports a large change's direction, and not its size. The other quantities are unchecked. No measured shift was compared for Na. No measured shift was compared for Sn.", "limits": "There is no silicon channel, gate metal or fixed charge, and the layer was put at the interface by hand. The potentials have no explicit long-range electrostatics. PET-MAD's energies favour large dipoles more than r²SCAN's do, so it probably exaggerates differences between layers. The slab's free faces can set its gap. The melt's height is fixed by an assumed volume for each oxide, which the added thickness mostly repeats.", "note": "This is one small glass. Its step scatters from glass to glass by 0.6 to 1.2 V, depending on the layer, so only the mean of many is a prediction. A state's shares are as the DFT code divides it among the atoms, and another division would give other shares.", "zero_of_the_shifts": "The blank only adds HfO₂ to HfO₂, which should shift nothing, yet its vacuum step lies 0.26 ± 0.05 V from that of the stack with no layer, for an unknown cause. So the zero of these shifts is unsure by about that much, and those from the blank were mostly more negative than the measured ones.", "threshold_shift_of_all_cells_V": {"mean": -0.454, "standard_error": 0.077, "cells": 123, "mean_from_the_stack_with_no_layer": -0.196}, "r2SCAN": {"vacuum_step_hafnia_less_silica_eV": -2.093, "slab_gap_eV": 3.095, "highest_filled_state_shares": {"O": 0.96, "Si": 0.01, "Hf": 0.01, "Sn": 0.02, "Na": 0.0}, "lowest_empty_state_shares": {"O": 0.55, "Si": 0.01, "Hf": 0.15, "Sn": 0.28, "Na": 0.01}, "threshold_shift_V": 0.453, "largest_force_left_eV_per_angstrom": 0.116, "dopants": {"Na": {"effective_coordination_number": 4.64, "oxygen_bond_angstrom": 2.381, "share_of_its_oxygens_on_Si": 0.4, "share_of_its_oxygens_on_Hf": 0.6}, "Sn": {"effective_coordination_number": 4.86, "oxygen_bond_angstrom": 2.019, "share_of_its_oxygens_on_Si": 0.19, "share_of_its_oxygens_on_Hf": 0.73}}, "Si_O_Si_bridges": 43, "oxygens_on_one_Si": 10, "O_O_bonds": 0}, "HSE06_on_that_structure": {"vacuum_step_hafnia_less_silica_eV": -2.233, "slab_gap_eV": 4.185}, "structure_from_the_learned_potentials": {"cell_angstrom": [10.5, 10.5, 29.0], "elements": "O O Si O Si O Si O O O O Si O Si O O Si O O O O O O Si O O O O Si O O O Si Si Si O O Si O O Si O Si O O Si Si O O Si O Si Si O Si Si O O O O O O O O O O O Si O O Si Si O O Hf Hf O O O Hf Hf O O O O Hf Hf O Hf O Hf Hf O O O O O O O Hf Hf O O O O O O O O O Hf Hf O O O Hf Hf O O Hf O Hf O O O O Hf O Hf Hf O Hf Hf O O O O O Hf O Hf O O O O O O O Sn O O O Sn Na O Na O O Sn O O O Sn Sn Sn", "tags": "000011001110110101010000001100001000010110110011101011110100011001001010111221221112122122212111212211112111122112121222212221112221122212121221111111111111111111111", "positions_angstrom": [[2.664, 7.051, 7.401], [5.564, 3.476, 7.873], [6.219, 0.589, 6.903], [2.446, 10.055, 8.813], [4.564, 4.108, 11.642], [5.757, 0.567, 10.218], [6.163, 3.412, 6.372], [1.375, 8.033, 5.368], [5.467, 8.197, 11.676], [6.642, 6.569, 9.956], [1.387, 9.014, 13.55], [8.824, 4.387, 7.19], [4.745, 5.708, 11.658], [7.425, 3.119, 12.099], [7.292, 1.156, 8.015], [0.854, 7.118, 16.068], [5.41, 6.345, 5.879], [4.069, 7.197, 9.685], [6.736, 7.254, 5.569], [0.155, 10.312, 9.908], [0.376, 8.959, 7.62], [8.032, 5.595, 7.87], [9.531, 3.603, 8.43], [0.558, 3.048, 8.452], [3.46, 4.846, 8.451], [6.916, 9.828, 6.168], [5.869, 3.569, 12.44], [7.572, 2.454, 10.575], [0.179, 8.973, 6.022], [4.008, 6.889, 5.185], [3.392, 2.081, 8.473], [5.607, 4.732, 5.555], [1.653, 2.914, 11.559], [7.649, 8.38, 6.36], [3.836, 6.4, 8.328], [9.908, 4.815, 6.05], [5.872, 1.86, 5.906], [9.58, 10.061, 11.074], [5.21, 6.528, 7.477], [1.156, 7.933, 9.892], [9.991, 4.977, 12.476], [7.77, 8.082, 7.971], [5.267, 6.934, 10.758], [9.252, 6.873, 9.6], [9.162, 8.438, 5.723], [3.307, 0.58, 7.85], [7.835, 6.784, 8.9], [0.496, 3.683, 12.467], [3.019, 3.756, 12.02], [0.934, 4.253, 5.944], [1.881, 1.396, 11.991], [4.21, 3.451, 8.736], [7.213, 1.1, 9.703], [9.154, 9.045, 14.942], [1.059, 9.31, 9.027], [4.29, 9.604, 16.772], [0.987, 2.714, 5.323], [4.765, 3.423, 10.216], [1.383, 4.032, 7.474], [1.86, 5.415, 5.311], [4.829, 0.07, 7.599], [1.173, 3.058, 9.973], [8.152, 10.39, 10.344], [2.594, 0.757, 6.395], [7.766, 3.491, 6.391], [8.489, 4.397, 12.167], [0.278, 0.039, 5.515], [2.464, 6.873, 5.781], [4.34, 8.204, 17.685], [0.528, 1.597, 7.704], [10.359, 7.317, 10.635], [1.073, 1.298, 6.174], [1.558, 3.317, 16.693], [7.046, 7.294, 16.591], [5.982, 7.06, 18.202], [2.358, 8.76, 23.395], [0.888, 8.763, 22.001], [2.029, 5.63, 18.567], [8.859, 8.772, 21.794], [2.36, 1.758, 23.394], [0.775, 10.225, 18.615], [9.648, 8.682, 17.934], [6.975, 1.473, 18.71], [1.213, 0.012, 23.815], [2.41, 3.538, 19.911], [2.36, 5.256, 23.392], [10.276, 3.51, 22.279], [2.167, 10.43, 20.2], [7.613, 5.262, 23.379], [3.658, 7.009, 23.764], [5.022, 7.011, 22.289], [2.417, 1.458, 16.59], [3.656, 0.01, 23.77], [9.626, 0.011, 19.952], [0.217, 5.973, 11.414], [7.065, 9.06, 18.581], [8.859, 1.761, 21.797], [9.9, 2.081, 14.805], [0.891, 5.259, 21.996], [5.02, 0.011, 22.291], [0.934, 3.68, 18.488], [10.034, 7.064, 20.109], [4.882, 3.391, 20.154], [7.457, 6.766, 19.619], [3.605, 8.765, 21.809], [7.514, 3.792, 19.524], [1.557, 1.67, 18.657], [1.749, 8.424, 18.773], [5.81, 9.85, 16.326], [6.135, 8.762, 21.995], [5.024, 3.51, 22.288], [7.717, 9.168, 16.595], [10.036, 3.543, 20.201], [6.137, 1.759, 22.002], [0.908, 0.166, 16.73], [10.278, 7.011, 22.277], [3.556, 9.004, 19.66], [8.91, 7.014, 23.747], [6.467, 0.009, 23.813], [7.612, 8.762, 23.38], [8.863, 5.263, 21.794], [0.61, 6.972, 17.958], [1.212, 3.511, 23.815], [8.908, 0.014, 23.757], [3.609, 1.758, 21.808], [4.122, 2.349, 17.786], [8.807, 5.256, 19.73], [9.957, 5.229, 18.083], [7.614, 1.76, 23.384], [10.274, 0.014, 22.282], [3.657, 3.506, 23.764], [2.511, 0.212, 13.518], [8.561, 1.965, 19.671], [6.137, 5.262, 21.994], [6.468, 3.514, 23.81], [1.215, 7.008, 23.81], [7.024, 3.428, 16.575], [8.907, 3.512, 23.75], [3.376, 1.639, 19.684], [3.609, 5.257, 21.808], [5.926, 3.145, 18.238], [0.891, 1.762, 22.0], [6.469, 7.013, 23.808], [4.766, 0.039, 20.223], [10.068, 5.894, 13.84], [9.672, 8.482, 11.562], [4.348, 0.175, 12.914], [4.512, 7.052, 20.072], [8.674, 2.45, 16.264], [7.942, 0.634, 15.867], [3.506, 10.458, 17.984], [7.622, 2.076, 13.297], [0.116, 7.803, 14.392], [5.718, 1.098, 14.671], [2.526, 1.82, 14.656], [1.192, 3.67, 14.598], [7.177, 9.931, 13.341], [5.17, 5.193, 18.213], [5.887, 10.058, 11.91], [3.361, 10.071, 15.545], [9.867, 0.462, 12.347], [9.624, 2.354, 17.996], [8.769, 0.511, 13.958], [8.613, 8.572, 19.721], [3.672, 5.116, 19.673]]}, "structure_after_r2SCAN": {"cell_angstrom": [10.5, 10.5, 29.0], "elements": "O O Si O Si O Si O O O O Si O Si O O Si O O O O O O Si O O O O Si O O O Si Si Si O O Si O O Si O Si O O Si Si O O Si O Si Si O Si Si O O O O O O O O O O O Si O O Si Si O O Hf Hf O O O Hf Hf O O O O Hf Hf O Hf O Hf Hf O O O O O O O Hf Hf O O O O O O O O O Hf Hf O O O Hf Hf O O Hf O Hf O O O O Hf O Hf Hf O Hf Hf O O O O O Hf O Hf O O O O O O O Sn O O O Sn Na O Na O O Sn O O O Sn Sn Sn", "tags": "000011001110110101010000001100001000010110110011101011110100011001001010111221221112122122212111212211112111122112121222212221112221122212121221111111111111111111111", "positions_angstrom": [[2.664, 7.051, 7.401], [5.564, 3.476, 7.873], [6.219, 0.589, 6.903], [2.446, 10.055, 8.813], [4.552, 4.121, 11.636], [5.759, 0.557, 10.233], [6.163, 3.412, 6.372], [1.375, 8.033, 5.368], [5.427, 8.216, 11.686], [6.632, 6.594, 9.96], [1.361, 8.985, 13.599], [8.824, 4.387, 7.19], [4.726, 5.721, 11.647], [7.404, 3.119, 12.078], [7.292, 1.156, 8.015], [0.722, 7.112, 16.104], [5.41, 6.345, 5.879], [4.059, 7.21, 9.679], [6.736, 7.254, 5.569], [0.162, 10.3, 9.934], [0.376, 8.959, 7.62], [8.032, 5.595, 7.87], [9.531, 3.603, 8.43], [0.558, 3.048, 8.452], [3.46, 4.846, 8.451], [6.916, 9.828, 6.168], [5.864, 3.596, 12.431], [7.554, 2.465, 10.554], [0.179, 8.973, 6.022], [4.008, 6.889, 5.185], [3.392, 2.081, 8.473], [5.607, 4.732, 5.555], [1.646, 2.915, 11.557], [7.649, 8.38, 6.36], [3.836, 6.4, 8.328], [9.908, 4.815, 6.05], [5.872, 1.86, 5.906], [9.585, 10.051, 11.099], [5.21, 6.528, 7.477], [1.155, 7.924, 9.891], [9.98, 4.966, 12.467], [7.77, 8.082, 7.971], [5.252, 6.955, 10.757], [9.24, 6.875, 9.612], [9.162, 8.438, 5.723], [3.307, 0.58, 7.85], [7.829, 6.784, 8.9], [0.483, 3.671, 12.467], [3.01, 3.757, 12.018], [0.934, 4.253, 5.944], [1.866, 1.391, 11.98], [4.21, 3.451, 8.736], [7.212, 1.092, 9.706], [9.071, 9.011, 14.969], [1.057, 9.307, 9.029], [4.172, 9.629, 16.818], [0.987, 2.714, 5.323], [4.757, 3.426, 10.218], [1.383, 4.032, 7.474], [1.86, 5.415, 5.311], [4.829, 0.07, 7.599], [1.172, 3.062, 9.973], [8.164, 10.407, 10.372], [2.594, 0.757, 6.395], [7.766, 3.491, 6.391], [8.48, 4.383, 12.166], [0.278, 0.039, 5.515], [2.464, 6.873, 5.781], [4.202, 8.223, 17.724], [0.528, 1.597, 7.704], [10.358, 7.307, 10.634], [1.073, 1.298, 6.174], [1.42, 3.332, 16.74], [6.9, 7.28, 16.619], [5.827, 7.068, 18.216], [2.157, 8.771, 23.44], [0.686, 8.774, 22.046], [1.861, 5.642, 18.624], [8.657, 8.782, 21.839], [2.159, 1.769, 23.439], [0.603, 10.247, 18.649], [9.482, 8.682, 17.962], [6.78, 1.478, 18.795], [1.011, 0.022, 23.861], [2.249, 3.555, 19.936], [2.158, 5.267, 23.437], [10.074, 3.52, 22.324], [1.988, 10.434, 20.23], [7.411, 5.273, 23.424], [3.456, 7.02, 23.81], [4.821, 7.022, 22.334], [2.272, 1.464, 16.613], [3.455, 0.02, 23.815], [9.444, 0.014, 19.996], [0.211, 5.958, 11.406], [6.914, 9.057, 18.601], [8.658, 1.772, 21.842], [9.774, 2.114, 14.831], [0.69, 5.27, 22.041], [4.819, 0.021, 22.337], [0.77, 3.687, 18.524], [9.857, 7.082, 20.152], [4.713, 3.404, 20.194], [7.288, 6.765, 19.644], [3.403, 8.775, 21.854], [7.347, 3.815, 19.526], [1.396, 1.68, 18.702], [1.581, 8.438, 18.793], [5.7, 9.846, 16.375], [5.933, 8.772, 22.041], [4.822, 3.52, 22.334], [7.605, 9.137, 16.603], [9.859, 3.556, 20.242], [5.935, 1.77, 22.047], [0.763, 0.172, 16.764], [10.076, 7.022, 22.323], [3.37, 9.01, 19.699], [8.708, 7.025, 23.792], [6.265, 0.019, 23.859], [7.41, 8.773, 23.426], [8.661, 5.273, 21.839], [0.456, 6.982, 17.988], [1.011, 3.522, 23.861], [8.706, 0.024, 23.802], [3.407, 1.768, 21.853], [3.97, 2.356, 17.825], [8.643, 5.26, 19.771], [9.795, 5.24, 18.123], [7.413, 1.77, 23.43], [10.073, 0.024, 22.327], [3.455, 3.517, 23.81], [2.446, 0.223, 13.519], [8.381, 1.976, 19.711], [5.935, 5.273, 22.04], [6.266, 3.525, 23.855], [1.013, 7.019, 23.855], [6.875, 3.38, 16.592], [8.706, 3.523, 23.795], [3.21, 1.645, 19.722], [3.407, 5.267, 21.854], [5.772, 3.152, 18.254], [0.689, 1.772, 22.045], [6.267, 7.023, 23.854], [4.58, 0.044, 20.27], [10.05, 5.883, 13.834], [9.678, 8.467, 11.576], [4.306, 0.204, 12.96], [4.329, 7.051, 20.116], [8.54, 2.433, 16.282], [7.847, 0.61, 15.877], [3.352, 10.468, 18.02], [7.566, 2.039, 13.252], [0.047, 7.797, 14.4], [5.648, 1.063, 14.712], [2.369, 1.816, 14.676], [1.088, 3.695, 14.628], [7.113, 9.904, 13.373], [5.008, 5.203, 18.242], [5.834, 10.075, 11.938], [3.266, 10.111, 15.578], [9.868, 0.416, 12.408], [9.452, 2.333, 18.037], [8.694, 0.501, 13.967], [8.444, 8.575, 19.756], [3.517, 5.123, 19.704]]}, "run_times": ["melt and quench of 2 cells with the learned potential PET-MAD, 64 runs (165 atoms): 2,116 to 9,102 s each on 4 vCPUs (AMD EPYC, Intel Xeon).", "r²SCAN relaxation, 128 runs (165 atoms): 138 to 1,027 s each on 16 vCPUs (AMD EPYC, Intel Xeon).", "HSE06 single point, 4 runs (165 atoms): 750 to 912 s each on 16 vCPUs (Intel Xeon)."]}